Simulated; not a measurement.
{"formula": "Hf4GaGe", "space_group": "I422", "property": "optical response and colour of a metal", "method": {"name": "r²SCAN", "program": "dft", "known_error": "In our tests on 21 metals, its reflectance near 633 nm missed the measured one by 4 percentage points in the median, but by 19 to 28 in copper, TiN and AuAl₂, and in an earlier test by 38 in VN."}, "notes": ["The spectrum is that of independent particles, without local fields or spin–orbit coupling. The free electrons' damping isn't calculated, but taken as 0.1 eV. The transitions between bands are smeared by 0.1 eV, and their lifetimes, which would smooth peaks and dips, are left out.", "A reflectance is a flat surface's at normal incidence, and the colour is that of its mirror reflection in daylight. They and ε are means over polarisations. The film is free-standing and has that mean ε, and the sunlight is AM1.5G. The sphere is far smaller than the wavelength, and a value for a range is a mean over photon energy. The dip is the lowest clear local minimum from 390 to 750 nm, and its place is only rough.", "The lowest plasmon is taken as the first energy at which ε₁ rises through zero with an ε₂ under 2, or under 5 if that zero is sharp. The strongest peak of energy loss can lie far higher. Over 8 eV ε₁ often grazes zero, so the plasmon can be many eV wide, and another zero could have counted. Its energy hasn't been tested against measurement."], "structure": {"cell": {"a": 6.647, "c": 5.266}, "sites": [["Hf", "8j", 0.1544, 0.6544, 0.25], ["Ga", "2a", 0, 0, 0], ["Ge", "2b", 0, 0, 0.5]], "relaxed_in": "r²SCAN", "starting_structure": "a calculated one from the Open Quantum Materials Database"}, "values": {"unscreened_plasma_energy_of_free_electrons_eV": 3.61, "least_unscreened_plasma_energy_over_polarisations_eV": 3.04, "polarisation_of_plasmon_and_onset": "along c", "lowest_plasmon_eV": 17.05, "interband_onset_eV": null, "reflectance_percent": {"450 nm": 43, "550 nm": 42, "633 nm": 43, "650 nm": 43}, "permittivity_at_633_nm": {"ε1": 4.2, "ε2": 13}, "dip_in_reflectance": {"wavelength_nm": 480, "reflectance_percent": 42}, "interband_ε2": {"0.5 eV": 56, "0.75 eV": 28, "1 eV": 22, "1.25 eV": 21, "1.5 eV": 16, "2 eV": 13, "3 eV": 16, "5 eV": 8.0}, "colour_CIELAB": {"L*": 71, "a*": 1, "b*": -1, "C*": 1}, "sunlight_absorbed_by_an_opaque_piece_percent": 48, "daylight_through_a_10_nm_film_percent": 32, "width_of_hyperbolic_range_eV": 0.0, "absorption_of_a_small_sphere_in_water_um2_per_um3": {"400 to 700 nm": 14, "700 to 1350 nm": 6.7}, "mean_interband_ε2_from_800_to_2500_nm": 25}, "ground_state": {"method": "r²SCAN", "program": "dft", "energy_above_hull_meV_per_atom": 0, "magnetic_order": "none"}, "notes_on_the_results": {"notes": ["The DFT code found the electrons' ground state again for the spectrum, with its own PAW datasets, at the structure that an earlier build had relaxed. The spectrum's ε₁ includes, at each photon energy, the part from the empty bands above those that are summed, and from the atoms' cores where their datasets allow that.", "The free electrons' plasma energy is 3.61 eV (3.0 across c and 4.5 along c). The plasmon is given for light polarised along c, where the crystal conducts best. That polarisation's ε₁ first rises through zero at 1.98 eV, but with an ε₂ of 10 that is too damped to count as a plasmon. The lowest zero that is sharp, or has little loss, is the plasmon at 17.05 eV.", "Up to 8 eV, the mean ε₂ of the transitions between bands has local peaks of 16 at 3.1 eV and 13 at 6.6 eV. For light polarised along c, the ε₂ of the transitions between bands is already over 1 at 0.3 eV, the lowest energy that is looked at, so no onset is given. A clear window, in which it stays under 1 just above the plasmon, is looked for only where the plasmon lies under 5 eV.", "At 633 nm, by axis, ε is 6.5 + 14i across c and −0.26 + 10i along c.", "The absorption of a small sphere of it in water has no strong, clear peak between 0.5 and 5 eV, but rises to 45 μm² per μm³ by 5 eV. The sphere's plasmon needs ε₁ near −3.5 and a small ε₂.", "From 0.80 eV to 1.98 eV, ε₁ is negative for one polarisation and positive for another, and that is the widest of several such stretches. But to count as hyperbolic it has to be larger in size than ε₂ in both, and no such range is 0.05 eV wide. Within that stretch it comes nearest at 1.78 eV, where ε is 5.3 + 16i across c and −3.5 + 9.7i along c."]}, "run_times": {"this_property": ["r²SCAN single point with independent-particle optics (6 atoms, 8×8×8 k-mesh, 55 empty bands, k·p interpolation between the k-points): 17 s on 16 vCPUs (Intel Xeon)."]}}